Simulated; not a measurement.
{"formula": "Ga2TaSbO8", "space_group": "Cmmm", "property": "phonon spectrum", "method": {"name": "harmonic phonons by finite displacements in r²SCAN", "program": "The DFT code for the forces and phonopy 4.13 for the interpolation, with our own scripts for the force constants and sums", "known_error": "In our tests of r²SCAN on insulators without moments, the highest optical frequency at Γ, without any longitudinal shift, was typically 1.3% from the measured one (91 crystals) and the entropy at 298 K 1.2% (62), with nine in ten within about 6 and 4%, but one soft polar mode was 30% too low."}, "notes": ["The force constants are from frozen waves at 6 distinct wavevectors, on a superlattice that is at least 9 Å across.", "The LO–TO splitting is from Born charges and ε∞ found by perturbation theory with r²SCAN.", "On a superlattice under 10 Å across the displacements may be off by 5% or more, since it has few of the long waves on which they rest.", "The sums over the modes are given whether or not the crystal survives to each temperature, and leave out anharmonicity and thermal expansion.", "An instability between the calculated wavevectors could be missed, as could a weak one to a uniform strain.", "The Debye temperature is that of a Debye spectrum with the same mean frequency, and can lie far from the usual one, which rests on the sound waves.", "The dispersion's lines are in the reciprocal axes of the conventional cell, and run from Γ up to the wave that doubles the primitive cell. A point with * is interpolated, which is least sure for the lowest branches, and can make a real mode imaginary. At ζ = 0 the longitudinal modes have their shift for that direction. On a superlattice under 10 Å across, a low mode with * can be off by half or more, as one was in our test of HfVGe.", "Wavevectors q are in the reciprocal axes of the conventional cell.", "The values leave out spin–orbit coupling.", "The remaining notes are on the crystal's structure and ground state.", "The gap in r²SCAN is typically 20 to 30% too narrow, by our tests."], "structure": {"cell": {"a": 6.42, "b": 6.611, "c": 6.118}, "sites": [["Ga", "4k", 0, 0, 0.2489], ["Ta", "2b", 0.5, 0, 0], ["Sb", "2c", 0.5, 0, 0.5], ["O", "4g", 0.1947, 0, 0], ["O", "4h", 0.195, 0, 0.5], ["O", "8n", 0, 0.3047, 0.2494]], "relaxed_in": "r²SCAN", "starting_structure": "a calculated one from the Alexandria database"}, "values": {"has_imaginary_modes": false, "highest_frequency_cm-1": 847, "optical_frequencies_at_gamma_cm-1": [61, 143, 143, 171, 175, 188, 231, 245, 278, 294, 297, 307, 312, 316, 316, 334, 381, 399, 422, 500, 505, 517, 519, 522, 557, 564, 569, 611, 625, 660, 688, 747, 838], "frequencies_at_zone_boundary_cm-1": {"q = (1, 0, 0)": [19, 82, 92, 97, 144, 155, 200, 204, 228, 242, 244, 272, 273, 277, 291, 301, 321, 321, 326, 402, 420, 423, 473, 485, 496, 513, 548, 551, 567, 567, 594, 619, 676, 726, 788, 846], "q = (1, 0, 1/2)": [50, 99, 120, 126, 185, 201, 210, 210, 213, 239, 248, 257, 270, 276, 295, 300, 315, 321, 324, 340, 431, 480, 485, 486, 497, 506, 515, 543, 555, 566, 617, 619, 676, 737, 779, 846], "q = (0, 0, 1/2)": [52, 86, 105, 106, 190, 200, 212, 215, 218, 229, 229, 235, 251, 265, 270, 279, 280, 317, 392, 396, 457, 460, 481, 509, 510, 535, 537, 567, 586, 605, 624, 657, 709, 713, 757, 834], "q = (1/2, 1/2, 0)": [66, 84, 138, 144, 144, 151, 168, 177, 192, 250, 259, 259, 273, 294, 297, 303, 319, 337, 343, 380, 409, 448, 479, 490, 517, 519, 527, 530, 559, 629, 638, 642, 695, 740, 798, 813], "q = (1/2, 1/2, 1/2)": [103, 128, 134, 142, 158, 172, 198, 204, 243, 250, 252, 264, 264, 265, 274, 278, 325, 326, 345, 359, 432, 436, 473, 475, 478, 502, 551, 560, 578, 623, 644, 657, 693, 775, 777, 791]}, "dispersion_cm-1": {"(ζ, 0, 0)": {"ζ = 0": [0, 0, 0, 61, 143, 143, 171, 178, 188, 231, 278, 294, 297, 307, 312, 312, 316, 316, 381, 388, 399, 422, 505, 517, 519, 522, 557, 559, 564, 569, 611, 660, 688, 747, 795, 838], "ζ = 1/2*": [51, 77, 79, 147, 148, 166, 187, 200, 201, 250, 250, 266, 286, 293, 298, 302, 305, 338, 340, 386, 398, 448, 492, 507, 508, 509, 534, 549, 568, 581, 626, 669, 689, 735, 798, 825], "ζ = 1": [19, 82, 92, 97, 144, 155, 200, 204, 228, 242, 244, 272, 273, 277, 291, 301, 321, 321, 326, 402, 420, 423, 473, 485, 496, 513, 548, 551, 567, 567, 594, 619, 676, 726, 788, 846]}, "(0, ζ, 0)": {"ζ = 0": [0, 0, 0, 82, 143, 143, 171, 175, 188, 245, 260, 294, 297, 307, 312, 316, 316, 334, 381, 395, 399, 422, 500, 505, 517, 519, 523, 557, 569, 611, 625, 660, 688, 728, 747, 838], "ζ = 1/2*": [61, 73, 79, 130, 146, 156, 164, 186, 197, 200, 257, 273, 290, 295, 305, 315, 322, 332, 358, 398, 400, 420, 459, 493, 508, 521, 530, 535, 588, 621, 622, 630, 649, 741, 773, 846], "ζ = 1": [19, 82, 92, 97, 144, 155, 200, 204, 228, 242, 244, 272, 273, 277, 291, 301, 321, 321, 326, 402, 420, 423, 473, 485, 496, 513, 548, 551, 567, 567, 594, 619, 676, 726, 788, 846]}, "(0, 0, ζ)": {"ζ = 0": [0, 0, 0, 61, 143, 152, 171, 175, 188, 231, 245, 278, 294, 304, 307, 312, 316, 316, 334, 399, 422, 500, 503, 505, 519, 522, 555, 564, 569, 611, 625, 655, 688, 727, 747, 838], "ζ = 1/4*": [41, 50, 84, 109, 135, 161, 182, 197, 215, 233, 243, 260, 274, 276, 288, 295, 303, 323, 360, 415, 424, 479, 499, 506, 512, 530, 544, 560, 594, 599, 625, 656, 697, 722, 752, 836], "ζ = 1/2": [52, 86, 105, 106, 190, 200, 212, 215, 218, 229, 229, 235, 251, 265, 270, 279, 280, 317, 392, 396, 457, 460, 481, 509, 510, 535, 537, 567, 586, 605, 624, 657, 709, 713, 757, 834]}}, "density_of_states": {"bin_width_cm-1": 50, "percent_of_modes": [0, 5, 7, 9, 7, 13, 10, 4, 4, 8, 10, 5, 6, 4, 3, 3, 3]}, "mean_frequency_cm-1": 389, "mean_frequency_by_element_cm-1": {"Ga": 225, "Ta": 168, "Sb": 239, "O": 477}, "debye_temperature_of_the_mean_frequency_K": 746, "widest_gap_cm-1": 0, "zero_point_energy_meV_per_atom": 72.4, "vibrational_free_energy_meV_per_atom": {"50 K": 72, "100 K": 71, "200 K": 63, "298 K": 49, "600 K": -30, "1000 K": -190}, "vibrational_entropy_J_per_K_mol_atoms": {"50 K": 0.9, "100 K": 3.8, "200 K": 10.9, "298 K": 17.4, "600 K": 32.1, "1000 K": 44.1}, "isochoric_heat_capacity_J_per_K_mol_atoms": {"50 K": 2.2, "100 K": 6.7, "200 K": 14.1, "298 K": 18.3, "600 K": 22.8, "1000 K": 24.1}, "isochoric_specific_heat_at_298_K_J_per_g_K": 0.386, "mean_on_site_force_constant_N_per_m": {"Ga": 245, "Ta": 467, "Sb": 571, "O": 245}, "rms_displacement_along_one_axis_at_298_K_Å": {"Ga": 0.062, "Ta": 0.066, "Sb": 0.056, "O": 0.071}, "rms_displacement_along_one_axis_at_0_K_Å": {"Ga": 0.036, "Ta": 0.029, "Sb": 0.029, "O": 0.052}, "rms_displacement_by_axis_at_298_K_Å": {"Ga": {"a": 0.062, "b": 0.069, "c": 0.055}, "Ta": {"a": 0.051, "b": 0.089, "c": 0.05}, "Sb": {"a": 0.048, "b": 0.07, "c": 0.047}, "O": {"a": 0.071, "b": 0.077, "c": 0.064}}}, "ground_state": {"method": "r²SCAN", "program": "dft", "energy_above_hull_meV_per_atom": 43, "magnetic_order": "none"}, "notes_on_the_results": {"notes": ["The optical frequencies at Γ are without the shift of the longitudinal modes, which takes none above the highest.", "The zone's boundary is listed only where a wave doubles the cell. The softest mode there has 71% of its kinetic energy on Ta and 15% on Sb, and moves the atoms mostly along b. Ta moves furthest.", "The spectrum has no gap wider than 6 cm⁻¹."]}, "run_times": {"this_property": ["r²SCAN single point (12 atoms, 256 k-points): 14 s on 4 vCPUs (AMD EPYC).", "r²SCAN single point, 54 runs: from 8 s (12 atoms, 256 k-points) to 24 s (24 atoms, 128 k-points) on 16 vCPUs, summing to 16 min.", "r²SCAN DFPT permittivity and Born charges with their ground state (12 atoms, 108 k-points, further k-points of its own for the field's response): 15 s on 16 vCPUs (AMD EPYC).", "phonopy, phonon spectrum and thermal properties from given force constants (12 atoms): 5 s on 4 vCPUs (Intel Xeon).", "phonopy, phonon density of states from given force constants (12 atoms): 2 s on 4 vCPUs (Intel Xeon).", "phonopy, phonon dispersion from given force constants (12 atoms): 1 s on 4 vCPUs (Intel Xeon).", "Together these used 4.2 vCPU-hours."]}}